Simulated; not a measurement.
{"formula": "Ti6AlBi", "space_group": "Amm2", "property": "electric field gradients and quadrupole couplings", "method": {"name": "r²SCAN", "program": "dft", "known_error": "In our tests on 74 crystals, none a known magnet or with a U, 83 quadrupole couplings lay typically 10% from the measured ones, but small ones can be far off, and in four salts with nearly degenerate d orbitals Fe's Mössbauer splittings were mostly 1.6 to 3 times too large."}, "notes": ["The gradients are for atoms at rest. Vzz is the tensor's principal value of largest size. A coupling is the size of eQVzz/h, for the isotope's tabulated quadrupole moment Q (Stone, IAEA, INDC(NDS)-0833, 2021, and for Bi arXiv:2503.19488). A site's number counts its element's sites in the structure's order. The gradients are calculated with harder PAW data than usual, which can change the gradients at elements other than Bi by about a tenth.", "Spin–orbit coupling is left out, which can move the gradients at and beside Bi. In our tests it moved some heavy elements' by next to nothing, and Bi's in Bi₂Se₃ by over half.", "The gradients are those of the magnetic state, whose order, uneven filling of the orbitals or slight distortion can give a site a gradient or an asymmetry that the structure's symmetry forbids. Where it makes a site's atoms differ, the largest is given. An NQR line leaves out the hyperfine field of that order, which would split it.", "The remaining notes are on the crystal's structure and ground state.", "r²SCAN can give a metal moments that are too large, or that the real one lacks, and can choose the wrong order."], "caution": "Some of these results are doubtful; see the notes after them.", "values": {"sites": {"Ti1": {"Vzz_1e21_V_per_m2": -1.09, "asymmetry": 0.5, "isotope": "49Ti", "quadrupole_coupling_size_MHz": 6.52, "highest_NQR_line_MHz": 1.36}, "Ti2": {"Vzz_1e21_V_per_m2": 3.74, "asymmetry": 0.01, "isotope": "49Ti", "quadrupole_coupling_size_MHz": 22.3, "highest_NQR_line_MHz": 4.79}, "Ti3": {"Vzz_1e21_V_per_m2": 1.63, "asymmetry": 0.91, "isotope": "49Ti", "quadrupole_coupling_size_MHz": 9.76, "highest_NQR_line_MHz": 1.9}, "Ti4": {"Vzz_1e21_V_per_m2": 5.31, "asymmetry": 0.23, "isotope": "49Ti", "quadrupole_coupling_size_MHz": 31.7, "highest_NQR_line_MHz": 6.76}, "Al": {"Vzz_1e21_V_per_m2": 0.55, "asymmetry": 0.73, "isotope": "27Al", "quadrupole_coupling_size_MHz": 1.96, "highest_NQR_line_MHz": 0.542}, "Bi": {"Vzz_1e21_V_per_m2": 9.78, "asymmetry": 0.39, "Vzz_axis": "along b (towards a neighbouring Ti)", "isotope": "209Bi", "quadrupole_coupling_size_MHz": 99.8, "highest_NQR_line_MHz": 16.4}}}, "structure": {"cell": {"a": 4.723, "b": 6.218, "c": 9.686}, "sites": [["Ti", "2a", 0, 0, 0], ["Ti", "2b", 0.5, 0, 0.2595], ["Ti", "4d", 0, 0.2386, 0.719], ["Ti", "4e", 0.5, 0.2227, 0.5352], ["Al", "2a", 0, 0, 0.458], ["Bi", "2b", 0.5, 0, 0.8011]], "relaxed_in": "r²SCAN", "starting_structure": "a calculated one from the Alexandria database"}, "ground_state": {"method": "r²SCAN", "program": "dft", "energy_above_hull_meV_per_atom": 33, "magnetic_order": "antiferromagnetic"}, "notes_on_the_results": {"notes": ["By Löwdin's projections, Bi's p orbital along the axis of Vzz holds 1.27 electrons, and the two across it 1.29 each on average. These counts move charge from anions to cations, so they compare only between sites with like neighbours, and to about 0.03 electron. In our tests an imbalance of under 0.2 electron followed the gradient poorly.", "At Ti1, Ti2, Ti3, Ti4 and Al, a coarser mesh of k-points may change the gradient by up to a quarter, or by 0.04 × 10²¹ V/m² where it is small.", "Where the asymmetry is near 1, Vzz's sign and axis say little."]}, "run_times": {"this_property": ["r²SCAN single point with electric field gradients, 2 runs (16 atoms, spin-polarised, 800 eV cutoff): 2.7 min (320 k-points) and 5.3 min (700 k-points) on 16 vCPUs (AMD EPYC).", "r²SCAN single point (16 atoms, 336 k-points, spin-polarised): 77 s on 16 vCPUs (AMD EPYC).", "Together these used 2.5 vCPU-hours."]}}